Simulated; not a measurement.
{"formula": "PSeCl", "space_group": "C2/m", "property": "effective masses", "method": {"name": "r²SCAN+rVV10 without spin–orbit coupling or phonons, as the bare bands' conductivity masses, averaged over each edge's carriers at 300 K", "program": "The DFT code and BoltzTraP2 26.3.1", "known_error": "In our tests against HSE06 with spin–orbit coupling, r²SCAN's mean masses were 8% off for the electrons of 12 semiconductors and 13% off for the holes of nine, which were mostly too light."}, "notes": ["A carrier's mass is the harmonic mean over directions.", "The distance to the next band is the least at one k-point, among the states within 0.1 eV of the edge.", "Coordinates of k are in the reciprocal axes of the conventional cell.", "The remaining notes are on the crystal's structure and ground state.", "The gap in r²SCAN+rVV10 is typically 20 to 30% too narrow, by our tests."], "caution": "The crystal's structure or ground state is in some doubt; see the notes after the results.", "structure": {"cell": {"a": 18.337, "b": 3.333, "c": 5.221, "beta": 97.32}, "sites": [["P", "4i", 0.0893, 0, 0.0447], ["Se", "4i", 0.4043, 0, 0.2544], ["Cl", "4i", 0.1945, 0, 0.2443]], "relaxed_in": "r²SCAN+rVV10", "starting_structure": "a calculated one from the Alexandria database"}, "values": {"electron_mass_mₑ": 0.34, "electron_masses_by_direction_mₑ": {"along b": 0.13, "at 7° from c": 1.1, "at 7° from the normal to the bc plane": 4.9}, "electron_density_of_states_mass_mₑ": 0.83, "effective_density_of_conduction_states_at_300_K_per_cm3": 1.9e+19, "conduction_bottom_at": "zone-boundary point k = (0, 0, 0.5)", "distance_to_the_next_conduction_band_eV": 0.11, "hole_mass_mₑ": 2.2, "hole_masses_by_direction_mₑ": {"at 4° from the normal to the bc plane": 1.1, "along b": 4.1, "at 4° from c": 5.9}, "hole_density_of_states_mass_mₑ": 5.3, "effective_density_of_valence_states_at_300_K_per_cm3": 3.1e+20, "valence_top_at": "near k = (0.77, 0.02, −0.38)", "distance_to_the_next_valence_band_eV": 0.44}, "ground_state": {"method": "r²SCAN+rVV10", "program": "dft", "energy_above_hull_meV_per_atom": 54, "magnetic_order": "none"}, "notes_on_the_results": {"notes": ["The remaining notes are on the crystal's structure and ground state.", "The crystal's relaxation began in space group P-1 with 6 atoms in the primitive cell, and ended within 0.03 Å of the higher symmetry of space group C2/m.", "Started from a learned potential's guess instead, DFT relaxes the crystal into another form, with space group P2_1/m and 25.53 Å³ per atom, which is 17 meV per atom lower, and which the energy above the hull doesn't count."]}, "run_times": {"this_property": ["r²SCAN+rVV10 single point with band energies, 5 runs (6 atoms, 56 k-points): from 3 s (bands at 263 k-points) to 12 s (bands at 306 k-points) on 16 vCPUs, summing to 38 s.", "r²SCAN+rVV10 single point with band energies (6 atoms, 56 k-points, bands at 1 k-point): 9 s on 4 vCPUs (Intel Xeon).", "BoltzTraP2, band interpolation and Boltzmann transport (6 atoms, 4 bands, 711 irreducible k-points): 12 s on 4 vCPUs (AMD EPYC).", "Together these used 12 vCPU-minutes."]}}